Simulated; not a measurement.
{"formula": "K2RuBr6", "space_group": "C2/m", "property": "magnetic ground state among collinear orders", "method": {"name": "r²SCAN+rVV10", "program": "dft", "known_error": "On insulators without a U in our tests, it told rightly whether a magnet has a net moment or is an antiferromagnet in 124 of 135, missed measured ordered moments by 0.4 μB on average, and gave an order to 9 of 22 that really have none. Its competing phases and elements may have used one too. Put on one zero, their energies agreed within 0.13 meV per atom in nine of ten, but about one magnetic run in fifty ended in another state."}, "notes": ["The moments are spins alone, and a site's is that within a sphere whose radius is about 0.4 of its atom's shortest bond. That holds only a third to three quarters of a 4d or 5d ion's spin.", "A label such as Br1 counts that element's sites, in the structure's order.", "Without a U, the gap in r²SCAN+rVV10 of a compound with moments on an open d shell can be several times too narrow."], "caution": "Some of these results are doubtful; see the notes after them.", "structure": {"cell": {"a": 12.244, "b": 7.354, "c": 12.055, "beta": 102.76}, "sites": [["K", "4i", 0.1166, 0, 0.3687], ["K", "4i", 0.3812, 0, 0.1291], ["Ru", "4i", 0.2511, 0, 0.7488], ["Br", "4i", 0.0997, 0, 0.8539], ["Br", "4i", 0.4031, 0, 0.6455], ["Br", "8j", 0.1479, 0.2605, 0.1195], ["Br", "8j", 0.1495, 0.2393, 0.6181]], "relaxed_in": "r²SCAN+rVV10", "starting_structure": "a calculated one from the Materials Cloud three-dimensional crystals database, as copied in the data set Massive Atomic Diversity"}, "values": {"magnetic_order": "antiferromagnetic", "kind_of_order_is_decided_in_this_method": true, "net_moment_μB_per_formula_unit": 0.0, "site_moments_μB": {"Ru": [1.39, -1.39], "Br1": [0.06, -0.06], "Br2": [0.06, -0.06]}, "list_of_orders_from_another_structure_or_filling": [{"order": "the ground state's order (spins opposed in 7/12 of the Ru–Ru pairs at 7.19 Å)", "energy_meV_per_magnetic_atom": -65}, {"order": "spins opposed in 2/3 of the Ru–Ru pairs at 7.19 Å", "energy_meV_per_magnetic_atom": -27}, {"order": "spins opposed in half of the Ru–Ru pairs at 7.19 Å", "energy_meV_per_magnetic_atom": -7.2}, {"order": "parallel spins", "energy_meV_per_magnetic_atom": 0}]}, "ground_state": {"method": "r²SCAN+rVV10", "program": "dft", "energy_above_hull_meV_per_atom": 0}, "notes_on_the_results": {"notes": ["By their coarse meshes of k-points, the list's energies can be several meV off.", "The crystal's relaxation began in space group Fm-3m with 9 atoms in the primitive cell, and didn't keep that symmetry.", "Spins are opposed in all of the Ru–Ru pairs at 7.03 Å and in none at 7.09 Å. With its spins parallel, the net moment is 2.00 μB per formula unit, which counts the spin outside the spheres too.", "This is the lowest state found from nine collinear starts. The list's distances and energies, per Ru, are from rougher runs with fewer k-points, on the structure to which parallel spins first relaxed. With the two compared states relaxed and with the full k-points, this state lies 15.0 meV per Ru below parallel spins. The list leaves out the state without moments, which lies at +451. In the list, the states at −27, −7.2 and 0 are metals.", "The starting structure's symmetry leaves electrons in a partly filled degenerate level, which this order's lower symmetry splits. Parallel spins weren't found with the same distortion, so the small difference between the two may hold more than a coupling of the spins.", "The list is from before parallel spins gained 95 meV per Ru, so its differences hold much of that gain, and aren't couplings of the spins.", "The ground state leaves out spin–orbit coupling, which is strong on Ru, and can change or remove the moments, and with them the order and any gap."]}}